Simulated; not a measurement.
{"formula": "Ni5ZnGa2", "space_group": "Cmmm", "property": "electric field gradients and quadrupole couplings", "method": {"name": "r²SCAN", "program": "our DFT code", "known_error": "In our tests on 74 crystals, 83 quadrupole couplings of various elements lay typically 10% from the measured ones, and within 25% four times in five, though small ones can be far off."}, "notes": ["The gradients are for atoms at rest. Vzz is the tensor's principal value of largest size. A coupling is the size of eQVzz/h, for the isotope's tabulated quadrupole moment Q (Stone, IAEA, INDC(NDS)-0833, 2021). A site's number counts its element's sites in the structure's order."], "caution": "Some of these results are doubtful; see the notes after them.", "structure": {"cell": {"a": 6.735, "b": 7.362, "c": 3.672}, "sites": [["Ni", "2a", 0, 0, 0], ["Ni", "4e", 0.25, 0.25, 0], ["Ni", "4h", 0.2644, 0, 0.5], ["Zn", "2b", 0.5, 0, 0], ["Ga", "4j", 0, 0.2287, 0.5]], "relaxed_in": "r²SCAN", "starting_structure": "a calculated one, made by putting other elements into a structure from the Materials Project or the Crystallography Open Database and relaxing it with the learned potential PET-OMat"}, "values": {"sites": {"Ni1": {"Vzz_1e21_V_per_m2": -2.94, "asymmetry": 0.45, "isotope": "61Ni", "quadrupole_coupling_size_MHz": 11.5, "highest_NQR_line_MHz": 5.95}, "Ni2": {"Vzz_1e21_V_per_m2": -3.87, "asymmetry": 0.3, "isotope": "61Ni", "quadrupole_coupling_size_MHz": 15.2, "highest_NQR_line_MHz": 7.7}, "Ni3": {"Vzz_1e21_V_per_m2": -3.77, "asymmetry": 0.18, "isotope": "61Ni", "quadrupole_coupling_size_MHz": 14.8, "highest_NQR_line_MHz": 7.43}, "Zn": {"Vzz_1e21_V_per_m2": -3.91, "asymmetry": 0.87, "isotope": "67Zn", "quadrupole_coupling_size_MHz": 11.5, "highest_NQR_line_MHz": 3.12}, "Ga": {"Vzz_1e21_V_per_m2": 0.78, "asymmetry": 0.02, "Vzz_axis": "along b", "isotope": "69Ga", "quadrupole_coupling_size_MHz": 3.21, "highest_NQR_line_MHz": 1.61}}}, "ground_state": {"method": "r²SCAN", "program": "our DFT code", "energy_above_hull_meV_per_atom": 0, "magnetic_order": "none"}, "notes_on_the_results": {"notes": ["By Löwdin's projections, Ga's p orbital along the axis of Vzz holds 0.91 electrons, and the two across it 0.89 each on average. These counts move charge from anions to cations, so they compare only between sites with like neighbours, and to about 0.03 electron. In our tests an imbalance of under 0.2 electron followed the gradient poorly.", "The gradient at Ni1, Ni2 and Ni3 is less sure than the known error says. In our repeats of gradients over 0.3 × 10²¹ V/m² that passed our other checks, our DFT code's and VASP's sizes differed by over a quarter at 17 of 48 sites of Ni and 12 of 44 of Ir, against 4% of all others.", "At Ni1, Ni2, Ni3 and Zn, a coarser mesh of k-points may change the gradient by up to a quarter, or by 0.04 × 10²¹ V/m² where it is small.", "Where the asymmetry is near 1, Vzz's sign and axis say little."]}, "run_times": {"this_property": ["Our DFT code, r²SCAN single point with electric field gradients, 2 runs (8 atoms): 25 s (2,156 k-points) and 43 s (4,312 k-points) on 16 vCPUs (AMD EPYC).", "Our DFT code, r²SCAN single point (8 atoms, 1,000 k-points): 37 s on 4 vCPUs (AMD EPYC).", "Together these used 21 vCPU-minutes."]}}